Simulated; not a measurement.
{"formula": "Ba2MgIrO6", "space_group": "Fm-3m", "property": "Bader charges", "method": {"name": "r²SCAN, with Bader's analysis of the density", "program": "our DFT code", "known_error": "In our tests on over 100 crystals, our DFT code's and VASP's mean charges of an element differed by 0.01 e in the median, and by about 0.3 e at most, in perchlorates, where our DFT code's match a calculation with all the electrons."}, "notes": ["A Bader charge is not an oxidation state: in a salt it's usually smaller, and in an alloy it also counts how the atoms share the space.", "Our own script averages the atoms' charges, and gives any maximum of the density on a bond between two like atoms of a non-metal or metalloid to those atoms.", "The values leave out spin–orbit coupling.", "The remaining notes are on the crystal's structure and ground state.", "The magnetic orders were compared without spin–orbit coupling, which is strong on Ir, and can change which is lowest.", "r²SCAN can choose the wrong magnetic order, or give one to a crystal that really has none."], "caution": "The crystal's structure or ground state is in some doubt; see the notes after the results.", "structure": {"cell": {"a": 8.08}, "sites": [["Ba", "8c", 0.25, 0.25, 0.25], ["Mg", "4a", 0, 0, 0], ["Ir", "4b", 0.5, 0.5, 0.5], ["O", "24e", 0.26, 0, 0]], "relaxed_in": "r²SCAN", "starting_structure": "a calculated one from the Alexandria database"}, "values": {"mean_charges_e": {"Ba": 1.59, "Mg": 1.77, "Ir": 2.24, "O": -1.2}, "mean_basin_volumes_Å3": {"Ba": 20.9, "Mg": 4.7, "Ir": 10.3, "O": 12.5}}, "ground_state": {"method": "r²SCAN", "program": "our DFT code", "energy_above_hull_meV_per_atom": 0, "magnetic_order": "antiferromagnetic"}, "notes_on_the_results": {"notes": ["The remaining notes are on the crystal's structure and ground state.", "Without a U, the gap in r²SCAN of a compound with moments on an open d shell can be several times too narrow."]}, "run_times": {"this_property": ["Our DFT code, r²SCAN single point with Bader charges (20 atoms, 150 k-points, spin-polarised): 21 s on 16 vCPUs (AMD EPYC)."]}}